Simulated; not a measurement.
{"material": "I4₁/amd YSi₂(103) on Pmmn Ag₃Sn(001)", "family": "joints between two conductors", "design": {"substrate": "Ag3Sn", "film": "YSi2", "fit": 1}, "method": "One abrupt interface between two stoichiometric slabs in vacuum, at 0 K, with the film strained to the substrate. Indices are on the axes of each space group's standard setting. Each crystal was relaxed beforehand in r²SCAN+rVV10 in VASP. The learned potential PET-MAD ranked its faces and endings, and with D3 chose the arrangement, and but for magnetic metals and some other magnets set the film's thinning and inner displacements and each slab's far face, which DFT holds as they are. r²SCAN+rVV10 in our DFT code (PAW, 480 eV, dipole correction) relaxed up to 6 Å on each side of the interface, and the same atoms of each slab alone, for up to three pairs of endings. The values are those of the pair with the highest work of separation less the cost of its two cuts, which is the potential's less what the bare slabs gain in DFT.", "check_against_measurements": {"summary": "The works were compared with published values for 30 pairs. The 6 pairs of solid elements, whose values rest on estimated surface energies, were 0.27 J/m² off (root mean square), but the 24 of a metal on a carbide, nitride or boride, mostly measured as liquid drops and then raised by 28% (the median by which the solid metals' calculated surface energies exceed their liquids' measured surface tensions), were 1.3 J/m² too high on average, and their differences hardly beat predicting none (1.15 against 1.26 J/m²). The work functions of 41 faces, nearly all of elements, were 0.31 eV off, and 0.11 eV too low on average. Works between other compounds, and the distance, are unchecked. About a fifth of the library was added after this comparison: most of its magnets, ordered alloys and semimetals, every crystal of over 24 atoms, and those with Pr, Nd or a noble gas.", "properties": {"work of separation": {"bar": "missed, with an error in a change of 1.18 J/m², against a bar of 0.45 and 1.44 for predicting no change", "least_change_taken_as_resolved": "1.45 J/m²"}, "contact potential": {"bar": "missed, with an error in a change of 0.41 eV, against a bar of 0.30 and 0.82 for predicting no change", "least_change_taken_as_resolved": "0.45 eV"}}}, "warnings": ["Nothing tests how far the two crystals would react in time, or whether this interface could be grown. Other faces, endings or oxygen contents can give very different values."], "caution": "Some of these results are doubtful; see the notes after them.", "substrate": {"formula": "Ag3Sn", "space_group": "Pmmn", "lattice_lengths_A": [4.764, 6.022, 5.165], "face": "(001)", "cells_in_the_ending": 1, "outer_planes_before_relaxing": "AgSn, Ag₂ at 0.9 Å, Ag₂ at 2.6 Å", "on_the_relaxed_bare_face": "each element's outermost atom lies at a depth of 0.0 Å for Sn and 0.2 Å for Ag", "bare_work_function_eV": 4.41}, "film": {"formula": "YSi2", "space_group": "I4_1/amd", "lattice_lengths_A": [3.953, 3.953, 14.593], "face": "(103)", "cells_in_the_ending": 1, "outer_planes_before_relaxing": "Si, YSi at 0.8 Å, YSi at 1.6 Å, Si at 2.3 Å", "on_the_relaxed_bare_face": "each element's outermost atom lies at a depth of 0.0 Å for Si and 0.9 Å for Y", "note": "The lattice lengths are the unstrained crystal's, and the bare levels the strained film's.", "bare_work_function_eV": 4.36}, "fit": "3 cells of YSi₂(103) on 4 of Ag₃Sn(001), with [33-1] along [210], in 114.7 Å² and 168 atoms; the film is strained by +1.6% and +1.3% in the plane and −1.2% along its normal", "values": {"work_of_separation_J_per_m2": 1.37, "shortest_distance_across_A": 2.44, "contact_potential_eV": -0.05}, "standard_errors": {}, "definitions": {"work_of_separation_J_per_m2": "The energy to part the interface into two relaxed slabs, with the film still strained.", "shortest_distance_across_A": "The shortest distance between an atom of the substrate and one of the film.", "contact_potential_eV": "The film's work function less the substrate's, on the bare faces that join."}, "search": ["the learned potential PET-MAD, with D3's dispersion, relaxed 32 placings, and has a work of separation of 1.45 J/m² for this one", "Ag₃Sn ends, before relaxing and in one cell of its face, in AgSn, Ag₂ at 0.9 Å, Ag₂ at 2.6 Å", "YSi₂ ends, before relaxing and in one cell of its face, in Si, YSi at 0.8 Å, YSi at 1.6 Å, Si at 2.3 Å"], "other_endings": [], "bonding": "shortest distance across 2.44 Å (Si–Ag, the film's atom first); contacts within 1.17 times their covalent radii and 0.7 Å of both atoms' shortest: Si–Ag 10.5 per nm² at 2.44–2.93 Å, Si–Sn 5.2 per nm² at 2.58–2.81 Å, Y–Ag 6.1 per nm² at 3.06–3.37 Å, Y–Sn 1.7 per nm² at 3.20 Å", "structure": {"cell_A": [[9.527, 6.022, 0.0], [-9.527, 6.022, 0.0], [0.0, 0.0, 40.32]], "symbols": "Sn Ag Ag Ag Ag Ag Ag Sn Sn Ag Ag Ag Ag Ag Ag Sn Sn Ag Ag Ag Ag Ag Ag Sn Sn Ag Ag Ag Ag Ag Ag Sn Sn Ag Ag Ag Ag Ag Ag Sn Sn Ag Ag Ag Ag Ag Ag Sn Sn Ag Ag Ag Ag Ag Ag Sn Sn Ag Ag Ag Ag Ag Ag Sn Sn Ag Ag Ag Ag Ag Ag Sn Sn Ag Ag Ag Ag Ag Ag Sn Sn Ag Ag Ag Ag Ag Ag Sn Sn Ag Ag Ag Ag Ag Ag Sn Si Si Y Y Si Si Si Si Y Y Si Si Si Si Y Y Si Si Si Si Y Y Si Si Si Si Y Y Si Si Si Si Y Y Si Si Si Si Y Y Si Si Si Si Y Y Si Si Si Si Y Y Si Si Si Si Y Y Si Si Si Si Y Y Si Si Si Si Y Y Si Si", "substrate_atoms": 96, "positions_from_the_learned_potential_A": [[-2.38, 6.02, 6.89], [-2.38, 9.03, 7.12], [-4.76, 7.49, 7.77], [4.77, 4.55, 7.77], [-2.38, 7.5, 9.52], [7.15, 4.54, 9.52], [-4.77, 6.02, 10.32], [-4.76, 9.03, 10.38], [-2.38, 6.02, 12.1], [-2.38, 9.03, 12.13], [-4.76, 7.53, 12.97], [4.76, 4.52, 12.97], [-2.38, 7.53, 14.66], [-2.38, 10.54, 14.66], [-4.76, 6.02, 15.5], [4.76, 3.01, 15.53], [-2.36, 6.03, 17.22], [-2.39, 9.14, 17.22], [-4.78, 7.51, 17.99], [4.8, 4.44, 18.35], [-2.25, 7.63, 19.57], [7.13, 4.57, 20.15], [-3.33, 6.02, 21.58], [-4.71, 8.31, 20.64], [-7.14, 6.02, 6.89], [2.38, 3.01, 7.12], [0.0, 1.47, 7.77], [0.0, 4.55, 7.77], [-7.14, 7.5, 9.52], [2.38, 4.54, 9.52], [9.53, 6.02, 10.32], [-0.0, 3.01, 10.38], [-7.15, 6.02, 12.1], [2.38, 3.01, 12.13], [-0.0, 1.5, 12.97], [-0.0, 4.52, 12.97], [2.38, 1.51, 14.66], [2.38, 4.52, 14.66], [0.0, 0.0, 15.5], [0.0, 3.01, 15.53], [-7.19, 6.02, 17.23], [2.41, 3.05, 17.32], [-0.08, 1.47, 18.16], [0.11, 4.53, 18.02], [2.29, 1.47, 19.78], [2.4, 4.52, 20.1], [-9.47, 6.03, 20.83], [0.01, 3.05, 20.56], [2.38, 6.02, 6.89], [2.38, 9.03, 7.12], [0.0, 7.49, 7.77], [0.0, 10.57, 7.77], [2.38, 7.5, 9.52], [-7.14, 4.54, 9.52], [-0.0, 6.02, 10.32], [-0.0, 9.03, 10.38], [2.38, 6.02, 12.1], [2.38, 9.03, 12.13], [0.0, 7.53, 12.97], [0.0, 10.54, 12.97], [2.38, 7.53, 14.66], [2.38, 10.54, 14.66], [0.0, 6.02, 15.5], [-0.0, 9.03, 15.53], [2.52, 6.03, 17.44], [2.41, 9.01, 17.33], [0.11, 7.52, 18.02], [-0.08, 10.58, 18.15], [2.4, 7.53, 20.1], [2.29, 10.59, 19.79], [-0.07, 6.02, 20.54], [0.01, 9.0, 20.56], [7.15, 6.02, 6.89], [-2.38, 3.01, 7.12], [4.77, 7.49, 7.77], [-4.76, 4.55, 7.77], [7.15, 7.5, 9.52], [-2.38, 4.54, 9.52], [4.76, 6.02, 10.32], [4.76, 9.03, 10.38], [7.15, 6.02, 12.1], [-2.38, 3.01, 12.13], [4.76, 7.53, 12.97], [-4.76, 4.52, 12.97], [-2.38, 1.51, 14.66], [-2.38, 4.52, 14.66], [4.76, 6.02, 15.5], [-4.76, 3.01, 15.53], [7.06, 6.03, 17.41], [-2.39, 2.91, 17.22], [4.8, 7.61, 18.35], [-4.78, 4.55, 17.99], [7.12, 7.48, 20.16], [-2.24, 4.41, 19.57], [4.78, 6.02, 20.73], [-4.72, 3.73, 20.63], [5.25, 6.02, 33.43], [1.09, 6.02, 32.85], [-2.21, 2.0, 32.59], [3.36, 8.02, 32.01], [0.09, 8.02, 32.08], [5.59, 6.02, 31.17], [7.89, 6.02, 30.44], [3.8, 6.02, 29.67], [0.62, 6.02, 29.7], [6.03, 8.02, 28.91], [2.84, 8.02, 28.96], [8.3, 6.0, 28.18], [1.02, 8.04, 27.47], [6.47, 6.02, 26.7], [3.28, 6.03, 26.71], [-0.85, 1.99, 25.98], [5.52, 8.02, 25.97], [1.39, 8.02, 25.19], [3.68, 8.02, 24.49], [9.17, 6.02, 23.59], [6.01, 6.02, 23.69], [1.84, 6.02, 23.04], [-1.41, 2.0, 22.77], [4.07, 7.88, 22.24], [-4.28, 4.01, 33.43], [1.09, 10.03, 32.85], [-2.21, 6.02, 32.59], [-6.16, 6.02, 32.01], [-9.44, 6.02, 32.08], [-3.93, 4.01, 31.17], [-1.64, 4.02, 30.44], [-5.73, 4.01, 29.67], [0.62, 10.04, 29.7], [-3.5, 6.01, 28.91], [-6.69, 6.02, 28.96], [-1.23, 3.99, 28.18], [-8.5, 6.04, 27.47], [-3.1, 4.03, 26.72], [-6.27, 4.04, 26.67], [-0.89, 6.01, 25.99], [-4.08, 6.02, 25.88], [-8.1, 6.02, 25.13], [-5.85, 6.02, 24.2], [-0.45, 3.99, 23.75], [-3.57, 3.93, 23.77], [1.86, 9.95, 22.98], [-1.24, 6.02, 22.83], [-5.92, 6.02, 21.78], [-4.28, 8.03, 33.43], [1.09, 2.0, 32.85], [-2.21, 10.03, 32.59], [3.36, 4.01, 32.01], [0.09, 4.01, 32.08], [-3.93, 8.03, 31.17], [-1.64, 8.03, 30.44], [-5.73, 8.02, 29.67], [0.62, 2.01, 29.7], [6.03, 4.01, 28.91], [2.84, 4.01, 28.96], [-1.23, 8.01, 28.18], [1.02, 4.03, 27.47], [-3.1, 8.0, 26.72], [-6.27, 8.01, 26.67], [-0.85, 10.04, 25.98], [5.52, 4.02, 25.97], [1.39, 4.02, 25.19], [3.68, 4.03, 24.5], [-0.45, 8.05, 23.75], [-3.57, 8.12, 23.77], [1.86, 2.09, 22.98], [-1.41, 10.04, 22.77], [4.06, 4.16, 22.25]], "relaxed_positions_A": [[-2.38, 6.02, 6.89], [-2.38, 9.03, 7.12], [-4.76, 7.49, 7.77], [4.77, 4.55, 7.77], [-2.38, 7.5, 9.52], [7.15, 4.54, 9.52], [-4.77, 6.02, 10.32], [-4.76, 9.03, 10.38], [-2.38, 6.02, 12.1], [-2.38, 9.03, 12.13], [-4.76, 7.53, 12.97], [4.76, 4.52, 12.97], [-2.38, 7.53, 14.66], [-2.38, 10.54, 14.66], [-4.76, 6.02, 15.5], [4.76, 3.01, 15.53], [-2.38, 6.02, 17.25], [-2.39, 9.13, 17.21], [-4.78, 7.53, 18.0], [4.8, 4.44, 18.31], [-2.25, 7.68, 19.58], [7.16, 4.58, 20.08], [-3.29, 6.02, 21.58], [-4.72, 8.28, 20.68], [-7.14, 6.02, 6.89], [2.38, 3.01, 7.12], [0.0, 1.47, 7.77], [0.0, 4.55, 7.77], [-7.14, 7.5, 9.52], [2.38, 4.54, 9.52], [9.53, 6.02, 10.32], [-0.0, 3.01, 10.38], [-7.15, 6.02, 12.1], [2.38, 3.01, 12.13], [0.0, 1.5, 12.97], [0.0, 4.52, 12.97], [2.38, 1.51, 14.66], [2.38, 4.52, 14.66], [0.0, 0.0, 15.5], [0.0, 3.01, 15.53], [-7.16, 6.02, 17.23], [2.4, 3.05, 17.31], [-0.05, 1.46, 18.13], [0.09, 4.52, 18.02], [2.31, 1.48, 19.77], [2.41, 4.53, 20.08], [-9.43, 6.02, 20.82], [0.03, 3.02, 20.55], [2.38, 6.02, 6.89], [2.38, 9.03, 7.12], [0.0, 7.49, 7.77], [0.0, 10.57, 7.77], [2.38, 7.5, 9.52], [-7.14, 4.54, 9.52], [-0.0, 6.02, 10.32], [-0.0, 9.03, 10.38], [2.38, 6.02, 12.1], [2.38, 9.03, 12.13], [0.0, 7.53, 12.97], [0.0, 10.54, 12.97], [2.38, 7.53, 14.66], [2.38, 10.54, 14.66], [0.0, 6.02, 15.5], [0.0, 9.03, 15.53], [2.51, 6.02, 17.43], [2.4, 9.0, 17.31], [0.09, 7.52, 18.02], [-0.05, 10.58, 18.13], [2.41, 7.52, 20.08], [2.31, 10.57, 19.77], [-0.07, 6.02, 20.5], [0.03, 9.02, 20.55], [7.15, 6.02, 6.89], [-2.38, 3.01, 7.12], [4.77, 7.49, 7.77], [-4.76, 4.55, 7.77], [7.15, 7.5, 9.52], [-2.38, 4.54, 9.52], [4.76, 6.02, 10.32], [4.76, 9.03, 10.38], [7.15, 6.02, 12.1], [-2.38, 3.01, 12.13], [4.76, 7.53, 12.97], [-4.76, 4.52, 12.97], [-2.38, 1.51, 14.66], [-2.38, 4.52, 14.66], [4.76, 6.02, 15.5], [-4.76, 3.01, 15.53], [7.09, 6.02, 17.35], [-2.39, 2.92, 17.21], [4.8, 7.6, 18.32], [-4.78, 4.51, 18.0], [7.16, 7.46, 20.08], [-2.25, 4.36, 19.58], [4.81, 6.02, 20.72], [-4.72, 3.76, 20.68], [5.28, 6.02, 33.45], [1.11, 6.02, 32.87], [-2.18, 2.0, 32.61], [3.39, 8.03, 32.03], [0.12, 8.02, 32.1], [5.62, 6.02, 31.19], [7.92, 6.03, 30.46], [3.83, 6.02, 29.69], [0.65, 6.02, 29.71], [6.06, 8.02, 28.92], [2.87, 8.03, 28.98], [8.33, 6.0, 28.2], [1.05, 8.05, 27.49], [6.5, 6.02, 26.71], [3.3, 6.02, 26.72], [-0.82, 2.01, 26.01], [5.53, 8.02, 25.99], [1.39, 8.01, 25.2], [3.68, 8.02, 24.5], [9.15, 6.02, 23.56], [6.0, 6.02, 23.73], [1.85, 6.02, 23.05], [-1.41, 2.03, 22.75], [4.06, 7.88, 22.25], [-4.25, 4.01, 33.45], [1.11, 10.03, 32.87], [-2.18, 6.02, 32.61], [-6.13, 6.02, 32.03], [-9.41, 6.02, 32.1], [-3.9, 4.01, 31.19], [-1.61, 4.02, 30.46], [-5.7, 4.01, 29.69], [0.65, 10.04, 29.71], [-3.47, 6.02, 28.92], [-6.66, 6.02, 28.98], [-1.2, 4.0, 28.2], [-8.47, 6.04, 27.49], [-3.08, 4.04, 26.73], [-6.26, 4.03, 26.7], [-0.85, 6.02, 26.05], [-4.08, 6.02, 25.92], [-8.14, 6.02, 25.15], [-5.88, 6.02, 24.3], [-0.46, 3.99, 23.77], [-3.61, 3.96, 23.82], [1.84, 9.96, 23.02], [-1.2, 6.02, 22.83], [-5.86, 6.02, 21.91], [-4.25, 8.03, 33.45], [1.11, 2.0, 32.87], [-2.18, 10.03, 32.61], [3.39, 4.01, 32.03], [0.12, 4.01, 32.1], [-3.9, 8.03, 31.19], [-1.61, 8.03, 30.46], [-5.7, 8.03, 29.69], [0.65, 2.01, 29.71], [6.06, 4.01, 28.92], [2.87, 4.01, 28.98], [-1.2, 8.01, 28.2], [1.05, 4.03, 27.49], [-3.08, 8.0, 26.73], [-6.26, 8.02, 26.7], [-0.82, 10.03, 26.01], [5.53, 4.02, 25.99], [1.39, 4.03, 25.2], [3.68, 4.02, 24.5], [-0.46, 8.05, 23.78], [-3.61, 8.08, 23.82], [1.84, 2.08, 23.02], [-1.41, 10.01, 22.75], [4.06, 4.16, 22.25]], "largest_force_eV_per_A": 0.024}, "notes_on_the_results": {"warnings": ["The joined cell has rearranged, moving an atom of Ag in Ag₃Sn by 1.7 Å, and another search could end elsewhere."]}, "run_times": ["structure search with the learned potential PET-MAD and D3 (168 atoms): 317 s on 16 vCPUs (AMD EPYC).", "r²SCAN+rVV10 relaxation of a slab in our DFT code, 3 runs (72 to 168 atoms): 47 to 613 s each on 16 vCPUs (AMD EPYC).", "r²SCAN+rVV10 single point of a slab in our DFT code (168 atoms): 280 s on 60 vCPUs (AMD EPYC).", "r²SCAN+rVV10 single point of a slab in our DFT code, 2 runs (72 to 96 atoms): 40 to 230 s each on 16 vCPUs (AMD EPYC)."]}